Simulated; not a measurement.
{"property": "formation energy and charge levels of a defect in a 2D semiconductor or insulator", "host": "monolayer SnSe (puckered)", "formula": "SnSe", "defect": "O on a site of Se", "symbol": "O_Se", "series": ["Atoms on a site of Se, in monolayer SnSe, with what is put in changing", "Monolayers with O on the site of an anion, with the host changing"], "method": "Plane-wave PAW DFT in our DFT code, on a free-standing monolayer that repeats only in its plane, with no symmetry and no vibrations. r²SCAN+rVV10 made 85 rough relaxations in a cell of 48 sites at one k-point, from different sites, remade bonds, random moves and net spins, and from the lowest neutral shapes among 120 relaxations in the learned potential PET-MAD and in another. r²SCAN+rVV10 relaxed the lowest few at each charge in the main cell of 100 sites at Γ, and HSE06, which has no dispersion here, relaxed the lowest few of those, and each charge's shape at the next. r²SCAN+rVV10 also tried HSE06's lowest. rev-vdW-DF2 relaxed only r²SCAN+rVV10's lowest, or failing that HSE06's. Each of these three functionals has its own lattice, which is held. Forces were brought under 0.025 eV/Å. The charges from −2 to +2 were tried. The screened hybrid is a single point on HSE06's structure. It is r²SCAN with a share of exact exchange that follows the sheet's calculated screening, from 7% at short range to 100% at long range. Spin–orbit coupling is only in the values that name it, which are single points with any moment along the normal. Each listed charge's lowest state in the main cell was tested by our DFT code's search for lower electronic states. A charged cell is corrected to a lone defect by our own form of the dielectric-slab correction (after Komsa and others, Phys. Rev. X 4, 031044), with r²SCAN+rVV10's static polarisabilities and the far atoms' potentials. The large cell has 196 sites.", "lab_check_and_known_error": "This kind missed its lab check for levels, sites and ionisation energies, and passed it for the type of doping. The levels were measured by tunnelling in Mo and W dichalcogenides on substrates, while these sheets are free, and are themselves uncertain by 0.1 to 0.35 eV. With spin–orbit shifts added, HSE06's one-electron levels missed 21 measured depths by 0.30 eV on average (14% of the gap, against a mark of 10%), mostly by being shallower, and ordered 87% of clearly different pairs rightly. Its charge transition levels missed 12 by 0.29 eV (15%), the screened hybrid's by 0.27 (14%), and both ordered only 55% rightly. HSE06 had the measured type of doping in 24 of 26 cases, and the site, shape or spin in 10 of 14, some of them measured on thicker crystals, and two hosts' ionisation energies missed by 3% on average. Before doubtful measurements were set aside those were 25 of 29, 10 of 15 and, for three hosts, 6%. No formation energy was checked against a measurement. In r²SCAN+rVV10, and mostly in Mo and W dichalcogenides, a cell about twice as large moved formation energies and levels by 0.02 eV on average (under 1% of the mean energy or gap), though a shallow carrier's can move by 0.2. In that functional VASP repeated 49 formation energies to 0.02 eV on average (0.7% of their mean size), and 99 levels to under 0.01 eV (0.3% of the gap). In 59 cases from across this kind, a search with three times the starts found an HSE06 state that was over 0.1 eV lower (4% of a typical gap) at 10 of 195 charges, by up to 0.85 eV, though at none in a Mo or W dichalcogenide.", "definitions": "A defect counts as named while its guests stay near their sites and no other atom leaves its own by most of a bond. Other defects of the same atoms, such as swaps, weren't searched in full. Charge transition levels are thermodynamic, between the lowest shapes and spins found at each charge, and include the weakly screened energy of charging a sheet in vacuum. Of the band gaps, only the screened hybrid's and G₀W₀'s have that energy too, so a level just beyond another method's edge (a negative depth) can be inside a free sheet's gap. The screened hybrid's depths can be a few tenths of an eV too large, as its gap is mostly wider than G₀W₀'s and lacks spin–orbit coupling. A substrate or a dielectric would narrow the gap, and make donors and acceptors shallower. A carrier spreads over the cell if its mean weight on the outer half of the atoms is over 60% of that on all. A charge that is only such a carrier isn't counted, and a method that doesn't hold a charge has no value for its levels. A defect that is positive at mid-gap acts as a donor, and one that is negative as an acceptor, while a neutral one may still be a deep trap. There two charges are given where a level lies within 0.1 eV, and a neutral defect's spread carrier counts as given up. The screening length is 2π times the in-plane polarisability. One-electron levels are Kohn–Sham eigenvalues above that method's valence band, aligned by the far atoms with no charge correction. They're among the ten bands on either side of the last filled one, less those that spread over the cell. Without spin or spin–orbit coupling each holds two electrons. HSE06's solid reservoirs have r²SCAN+rVV10's cells, which are scaled to its own minimum unless they hold layers, chains or molecules. In a limit that is rich in one of the host's elements, the monolayer sets the other's, and no further compound is considered. A method in which the monolayer is unstable against its elements has no such limits. Heights count from the bent sheet, and nearest atoms are in Å from the defect's middle, with z along the normal. Moments are Hirshfeld's. A small v is a vacancy.", "notes": ["O_Se(+2) bends or strains the whole cell, so its energy depends on the cell's size.", "O_Se(+2) fits the model of its charge poorly, so its correction is less sure.", "In the screened hybrid the charge +2 is stable over less than 0.15 eV, which is within the method's error."], "host_values": {"lattice_constants_Å": {"HSE06": [4.196, 4.51], "r²SCAN+rVV10": [4.168, 4.492], "rev-vdW-DF2": [4.267, 4.393]}, "bonds_in_HSE06_Å": {"Sn–Se": [2.69, 2.82]}, "band_gap_eV": {"HSE06": 1.6, "screened hybrid": 2.19, "r²SCAN+rVV10": 1.39, "rev-vdW-DF2": 1.01, "r²SCAN+rVV10 with spin–orbit coupling": 1.3, "G₀W₀ from r²SCAN, on HSE06's structure": 2.22}, "valence_band_from_the_vacuum_eV": {"HSE06": -4.77, "screened hybrid": -5.08, "r²SCAN+rVV10": -4.65, "rev-vdW-DF2": -4.53, "r²SCAN+rVV10 with spin–orbit coupling": -4.64}, "static_screening_length_in_r²SCAN+rVV10_Å": 116.7, "carriers_trapped_by_the_perfect_sheet": {"about": "In the same cells and methods, the sheet with no defect was searched for a pair of holes or of electrons that traps itself, from joined atoms and broken bonds, and in HSE06 for a single carrier, from a few distortions. A positive depth means that they are lower trapped than in the band, and a negative one that the state is metastable. No barrier to trapping was calculated, and none of this was checked against a measurement.", "states": [{"carriers": "two electrons", "structure_in_HSE06": "Of the host's atoms, these have drawn together: Se–Sn from 3.37 to 2.87 Å, Se–Sn from 3.37 to 2.95 Å and Sn–Sn from 4.20 to 3.13 Å. Of the host's atoms, these have drawn apart: Se–Sn from 2.82 to 3.43 Å (×2). The sheet bends by 0.4 Å across the cell.", "transition": "(0/-2)", "below_the_conduction_band_eV": {"HSE06": -0.22, "screened hybrid": 0.1, "r²SCAN+rVV10": -0.31}}]}, "formation_energy_eV_per_formula_unit": {"HSE06": -0.79, "r²SCAN+rVV10": -0.65, "rev-vdW-DF2": -0.69}}, "formation_energy_when_neutral_eV": {"from O₂ gas and solid Se (P3_121)": {"HSE06": -0.99, "r²SCAN+rVV10": -1.38, "rev-vdW-DF2": -1.38, "r²SCAN+rVV10 in the large cell": -1.38}, "on the two limits": "They are lower bounds, since a guest's own compounds with the host's elements may form first, which can raise them by several eV.", "Sn-rich, with O from O₂ gas": {"HSE06": -1.78, "r²SCAN+rVV10": -2.03, "rev-vdW-DF2": -2.07}, "Se-rich, with O from O₂ gas": {"HSE06": -0.99, "r²SCAN+rVV10": -1.38, "rev-vdW-DF2": -1.38}}, "charge_with_the_Fermi_level_at_mid_gap": {"HSE06": "0", "screened hybrid": "0", "r²SCAN+rVV10": "0", "rev-vdW-DF2": "0"}, "charges_stable_within_the_gap": {"HSE06": [0], "screened hybrid": [2, 0, -2]}, "charge_transition_levels": [{"transition": "(+2/+1)", "caution": "Some of these results are doubtful; see the notes after them.", "from_the_vacuum_eV": {"HSE06": -4.78, "screened hybrid": -4.86}, "above_the_valence_band_eV": {"HSE06": -0.01, "screened hybrid": 0.22}, "below_the_conduction_band_eV": {"HSE06": 1.61, "screened hybrid": 1.97}, "notes_on_the_results": {"caution": ["At the charge +2 the carrier is lower when spread over the cell in r²SCAN+rVV10, where a higher state that holds it is counted. In HSE06 the charge +1 is never the lowest (negative U)."]}}, {"transition": "(+1/0)", "from_the_vacuum_eV": {"HSE06": -5.16, "screened hybrid": -5.24}, "above_the_valence_band_eV": {"HSE06": -0.39, "screened hybrid": -0.16}, "below_the_conduction_band_eV": {"HSE06": 1.99, "screened hybrid": 2.35}, "notes_on_the_results": {"caution": ["In HSE06 the charge +1 is never the lowest (negative U)."]}}, {"transition": "(0/-1)", "caution": "Some of these results are doubtful; see the notes after them.", "from_the_vacuum_eV": {"HSE06": -3.12, "screened hybrid": -3.17, "r²SCAN+rVV10": -3.16, "r²SCAN+rVV10 with spin–orbit coupling": -3.17, "r²SCAN+rVV10 in the large cell": -3.15}, "above_the_valence_band_eV": {"HSE06": 1.66, "screened hybrid": 1.92, "r²SCAN+rVV10": 1.49, "r²SCAN+rVV10 with spin–orbit coupling": 1.47, "r²SCAN+rVV10 in the large cell": 1.5}, "below_the_conduction_band_eV": {"HSE06": -0.06, "screened hybrid": 0.27, "r²SCAN+rVV10": -0.11, "r²SCAN+rVV10 with spin–orbit coupling": -0.17, "r²SCAN+rVV10 in the large cell": -0.11}, "notes_on_the_results": {"caution": ["In HSE06 and the screened hybrid the perfect sheet's own level for trapped electrons is deeper than this one or within 0.2 eV of it, so in this step the defect holds them little better, if at all. In HSE06 the charge -1 is never the lowest (negative U)."]}}, {"transition": "(-1/-2)", "from_the_vacuum_eV": {"HSE06": -3.17, "screened hybrid": -3.21, "r²SCAN+rVV10": -3.18, "r²SCAN+rVV10 with spin–orbit coupling": -3.21, "r²SCAN+rVV10 in the large cell": -3.2}, "above_the_valence_band_eV": {"HSE06": 1.6, "screened hybrid": 1.87, "r²SCAN+rVV10": 1.47, "r²SCAN+rVV10 with spin–orbit coupling": 1.44, "r²SCAN+rVV10 in the large cell": 1.45}, "below_the_conduction_band_eV": {"HSE06": 0.0, "screened hybrid": 0.32, "r²SCAN+rVV10": -0.08, "r²SCAN+rVV10 with spin–orbit coupling": -0.14, "r²SCAN+rVV10 in the large cell": -0.06}, "notes_on_the_results": {"caution": ["In HSE06 the charge -1 is never the lowest (negative U)."]}}, {"transition": "(+2/0)", "caution": "Some of these results are doubtful; see the notes after them.", "from_the_vacuum_eV": {"HSE06": -4.97, "screened hybrid": -5.05, "r²SCAN+rVV10": -5.04, "rev-vdW-DF2": -5.03, "r²SCAN+rVV10 with spin–orbit coupling": -5.04, "r²SCAN+rVV10 in the large cell": -5.03}, "above_the_valence_band_eV": {"HSE06": -0.2, "screened hybrid": 0.03, "r²SCAN+rVV10": -0.39, "rev-vdW-DF2": -0.5, "r²SCAN+rVV10 with spin–orbit coupling": -0.4, "r²SCAN+rVV10 in the large cell": -0.38}, "below_the_conduction_band_eV": {"HSE06": 1.8, "screened hybrid": 2.16, "r²SCAN+rVV10": 1.77, "rev-vdW-DF2": 1.51, "r²SCAN+rVV10 with spin–orbit coupling": 1.7, "r²SCAN+rVV10 in the large cell": 1.76}, "notes_on_the_results": {"caution": ["At the charge +2 the carrier is lower when spread over the cell in r²SCAN+rVV10, where a higher state that holds it is counted."]}}, {"transition": "(0/-2)", "from_the_vacuum_eV": {"HSE06": -3.14, "screened hybrid": -3.19, "r²SCAN+rVV10": -3.17, "rev-vdW-DF2": -3.26, "r²SCAN+rVV10 with spin–orbit coupling": -3.19, "r²SCAN+rVV10 in the large cell": -3.18}, "above_the_valence_band_eV": {"HSE06": 1.63, "screened hybrid": 1.89, "r²SCAN+rVV10": 1.48, "rev-vdW-DF2": 1.27, "r²SCAN+rVV10 with spin–orbit coupling": 1.45, "r²SCAN+rVV10 in the large cell": 1.47}, "below_the_conduction_band_eV": {"HSE06": -0.03, "screened hybrid": 0.3, "r²SCAN+rVV10": -0.09, "rev-vdW-DF2": -0.26, "r²SCAN+rVV10 with spin–orbit coupling": -0.15, "r²SCAN+rVV10 in the large cell": -0.09}, "notes_on_the_results": {"caution": ["In HSE06 and the screened hybrid the perfect sheet's own level for trapped electrons is deeper than this one or within 0.2 eV of it, so in this step the defect holds them little better, if at all."]}}], "agreement_of_the_methods": "HSE06, r²SCAN+rVV10 and rev-vdW-DF2 agree on the sign of the formation energy from the elements, and span 0.39 eV, or 28% of the largest. HSE06, screened hybrid, r²SCAN+rVV10 and rev-vdW-DF2 agree on its charge at mid-gap. From the vacuum, the 2 functionals' (+2/+1) levels span 0.08 eV, or 5% of HSE06's gap. From the vacuum, the 2 functionals' (+1/0) levels span 0.08 eV, or 5% of HSE06's gap. From the vacuum, the 3 functionals' (0/-1) levels span 0.05 eV, or 3% of HSE06's gap. From the vacuum, the 3 functionals' (-1/-2) levels span 0.04 eV, or 3% of HSE06's gap. From the vacuum, the 4 functionals' (+2/0) levels span 0.08 eV, or 5% of HSE06's gap. From the vacuum, the 4 functionals' (0/-2) levels span 0.12 eV, or 7% of HSE06's gap.", "states": [{"charge": 2, "method": "HSE06", "net_spin_μB": 0, "structure": "One Sn lies 0.20 Å inwards and 1.13 Å sideways from a site of Sn, with 1 O at 2.14 Å and 2 Se at 2.70 and 2.77 Å. One O lies 0.86 Å inwards and 1.00 Å sideways from a site of Se, with 3 Sn at 2.13 (×2) and 2.16 Å. From it, that site's other neighbours are 1 Sn at 4.39 Å. Those two sites are 2.82 Å apart. Of the host's atoms, these have drawn together: Se–Sn from 3.37 to 2.64 Å, Se–Sn from 3.37 to 2.84 Å and Se–Sn from 3.37 to 2.87 Å. Of the host's atoms, these have drawn apart: Se–Sn from 2.82 to 3.82 Å. The sheet bends by 0.5 Å across the cell.", "Bader_charges_e": ["Sn +1.08", "O -1.33"], "one_electron_levels_in_the_gap_eV": {"HSE06": ["1.26: empty, 51% on Se, 46% on Sn"], "r²SCAN+rVV10 with spin–orbit coupling": ["0.84 (×2): empty"]}, "charge_correction_eV": 1.7, "nearest_atoms": ["Sn 0.65 0.95 0.93", "O 0.01 -0.84 -0.03", "Sn -0.63 -0.61 -2.05", "Sn 1.41 -2.48 0.14", "Se 1.34 2.12 -1.41", "Se 2.99 -0.55 0.99", "Sn -2.71 -2.47 1.11", "Sn -2.98 2.04 1.40", "Se 1.55 -2.47 -2.40", "Se 3.46 4.36 1.23", "Se -0.65 4.41 1.14", "Se -0.40 -4.19 0.89", "Se -2.82 -2.29 -1.56", "Se -2.67 2.08 -1.26", "Sn 3.67 -0.34 -1.75", "Sn 3.44 4.02 -1.43"], "next_states_found": [{"higher_by_eV": {"HSE06": 0.07}, "net_spin_μB": 0, "structure": "One O lies 0.92 Å inwards and 1.05 Å sideways from a site of Se, with 3 Sn at 2.11, 2.15 and 2.17 Å. From it, that site's other neighbours are 1 Sn at 4.25 Å. Around a taken site of Se, Sn–Sn has closed from 4.20 to 3.60 Å. Of the host's atoms, these have drawn together: Se–Sn from 3.37 to 2.56 Å, Se–Sn from 3.37 to 2.79 Å (×2), Se–Sn from 3.37 to 2.84 Å, Se–Sn from 3.37 to 2.88 Å and Se–Sn from 3.37 to 2.91 Å, among others. Of the host's atoms, these have drawn apart: Se–Sn from 2.82 to 3.30 Å, Se–Sn from 2.82 to 3.31 Å, Se–Sn from 2.82 to 3.44 Å, Se–Sn from 2.82 to 3.52 Å and Se–Sn from 2.82 to 3.69 Å, among others. The sheet bends by 0.2 Å across the cell."}]}, {"charge": 1, "method": "HSE06", "net_spin_μB": 1, "structure": "One O lies 0.71 Å inwards and 0.97 Å sideways from a site of Se, with 3 Sn at 2.10, 2.12 and 2.23 Å. From it, that site's other neighbours are 1 Sn at 4.28 Å. Around a taken site of Se, Sn–Sn has closed from 4.20 to 3.61 Å. Of the host's atoms, these have drawn together: Se–Sn from 3.37 to 2.82 Å. The sheet bends by 0.4 Å across the cell.", "largest_moments_μB": ["Sn 0.22", "Se 0.13", "Se 0.10", "Se 0.09", "O 0.05"], "Bader_charges_e": ["O -1.33"], "one_electron_levels_in_the_gap_eV": {"HSE06": ["0.38: down, empty, 54% on Se, 42% on Sn"]}, "charge_correction_eV": 0.41, "nearest_atoms": ["O 0.00 0.00 0.27", "Sn 0.87 1.76 1.08", "Sn -0.66 0.09 -1.72", "Sn 1.26 -1.81 0.64", "Sn -3.12 2.70 1.40", "Se 1.45 -1.86 -1.99", "Sn -2.87 -1.98 1.32", "Se 3.31 0.40 0.95", "Se 1.26 2.79 -1.40", "Se -2.88 -1.61 -1.33", "Se -0.69 -3.75 1.02", "Se -2.82 2.76 -1.26", "Sn 3.53 0.16 -1.77"]}, {"charge": 0, "method": "HSE06", "net_spin_μB": 0, "structure": "One O lies 0.69 Å inwards and 0.46 Å sideways from a site of Se, with 3 Sn at 2.11 and 2.18 (×2) Å. Around a taken site of Se, Sn–Sn has closed from 4.20 to 3.43 Å. The sheet bends by 0.2 Å across the cell.", "Bader_charges_e": ["O -1.33"], "one_electron_levels_in_the_gap_eV": {"HSE06": [], "r²SCAN+rVV10 with spin–orbit coupling": []}, "nearest_atoms": ["O 0.00 0.00 0.40", "Sn 0.00 -0.71 -1.59", "Sn 1.71 1.15 1.10", "Sn -1.72 1.15 1.10", "Sn 2.06 -3.11 1.40", "Sn -2.06 -3.12 1.40", "Se 2.11 1.84 -1.48", "Se -2.11 1.84 -1.48", "Se -2.02 -2.67 -1.25", "Se 2.02 -2.67 -1.25", "Se 0.00 4.02 1.03", "Se -4.11 -0.48 1.09", "Se 4.11 -0.48 1.08"], "next_states_found": [{"higher_by_eV": {"HSE06": 0.03}, "net_spin_μB": 0, "structure": "One O lies 0.77 Å inwards and 0.89 Å sideways from a site of Se, with 3 Sn at 2.10, 2.14 and 2.19 Å. From it, that site's other neighbours are 1 Sn at 4.04 Å. Around a taken site of Se, Sn–Sn has closed from 4.20 to 3.61 Å. Of the host's atoms, these have drawn together: Se–Sn from 3.37 to 2.76 Å, Se–Sn from 3.37 to 2.81 Å (×3), Se–Sn from 3.37 to 2.82 Å (×2), Se–Sn from 3.37 to 2.83 Å (×2) and Se–Sn from 3.37 to 2.85 Å. Of the host's atoms, these have drawn apart: Se–Sn from 2.82 to 3.30 Å, Se–Sn from 2.82 to 3.32 Å, Se–Sn from 2.82 to 3.36 Å, Se–Sn from 2.82 to 3.41 Å (×2) and Se–Sn from 2.82 to 3.42 Å, among others. The sheet bends by 0.2 Å across the cell."}]}, {"charge": -1, "method": "HSE06", "net_spin_μB": 1, "structure": "One Sn lies 1.19 Å sideways from a site of Sn, with 1 O at 2.11 Å, 1 Se at 2.73 Å and 1 Sn at 3.27 Å. From it, that site's other neighbours are 1 Se at 3.38 Å. One O lies 0.65 Å inwards and 0.87 Å sideways from a site of Se, with 3 Sn at 2.08, 2.11 and 2.24 Å. From it, that site's other neighbours are 1 Sn at 3.84 Å. Those two sites are 2.82 Å apart. The sheet bends by 0.2 Å across the cell.", "largest_moments_μB": ["Sn 0.34", "Sn 0.29"], "Bader_charges_e": ["Sn +0.90", "O -1.35"], "one_electron_levels_in_the_gap_eV": {"HSE06": ["0.57: up, filled, 70% on Sn, 27% on Se", "1.39: down, empty, 71% on Sn, 26% on Se"], "r²SCAN+rVV10 with spin–orbit coupling": ["0.52: filled", "1.12: empty"]}, "charge_correction_eV": 0.43, "nearest_atoms": ["Sn 0.28 0.91 1.42", "O -0.28 -0.91 0.51", "Sn -0.71 -0.81 -1.53", "Sn 1.04 -2.62 1.11", "Se 1.09 1.90 -1.00", "Sn -2.89 1.76 1.40", "Se 3.34 -0.48 1.15", "Se 1.37 -2.72 -1.59", "Se 3.30 4.22 1.38", "Sn -2.96 -2.92 1.34", "Se -0.90 4.29 1.23", "Se -2.97 -2.52 -1.31", "Sn 3.21 3.75 -1.24", "Se -0.90 -4.78 1.07", "Se -2.95 2.03 -1.24", "Sn 5.32 1.44 1.44", "Se -4.98 -0.22 1.22"]}, {"charge": -2, "method": "HSE06", "net_spin_μB": 0, "structure": "One Sn lies 0.43 Å outwards and 1.32 Å sideways from a site of Se, with 1 O at 2.16 Å, 1 Se at 2.80 Å and 1 Sn at 3.04 Å. From it, that site's other neighbours are 1 Sn at 3.51 Å. One O lies 0.54 Å inwards and 0.96 Å sideways from a site of Se, with 3 Sn at 2.07 and 2.16 (×2) Å. A site of Sn is empty, and around it Se–Se is 3.86 Å, against 3.95 Å in the perfect sheet. Those two sites are 2.82 Å apart. Of the host's atoms, these have drawn together: Se–Sn from 3.37 to 2.95 Å. The sheet bends by 0.2 Å across the cell.", "Bader_charges_e": ["Sn +0.63", "O -1.35"], "one_electron_levels_in_the_gap_eV": {"HSE06": ["0.78: filled, 76% on Sn, 20% on Se"], "r²SCAN+rVV10 with spin–orbit coupling": ["0.73 (×2): filled"]}, "charge_correction_eV": 1.76, "nearest_atoms": ["Sn -0.29 0.32 1.81", "O -0.67 -1.52 0.75", "Se 0.76 1.36 -0.56", "Sn -1.02 -1.18 -1.27", "Sn 0.74 -3.06 1.28", "Sn -3.14 1.34 1.61", "Se 3.18 -1.02 1.27", "Se 1.09 -3.10 -1.44", "Sn -3.25 -3.34 1.39", "Se 3.03 3.81 1.55", "Se -1.25 3.86 1.37", "Se -3.26 -2.98 -1.25", "Sn 2.84 3.20 -1.04", "Se -1.18 -5.23 1.15", "Se -3.28 1.60 -1.06", "Sn -1.10 3.27 -1.27", "Se -5.29 -0.76 1.29", "Sn 5.10 0.95 1.57"], "next_states_found": [{"higher_by_eV": {"HSE06": 0.2}, "net_spin_μB": 0, "structure": "One O lies 0.72 Å inwards and 0.63 Å sideways from a site of Se, with 3 Sn at 2.12 and 2.17 (×2) Å. Around a taken site of Se, Sn–Sn has closed from 4.20 to 3.46 Å. Of the host's atoms, these have drawn together: Se–Sn from 3.37 to 2.97 Å (×2) and Sn–Sn from 4.20 to 3.03 Å. Of the host's atoms, these have drawn apart: Se–Sn from 2.82 to 3.64 Å (×2). The sheet bends by 0.3 Å across the cell."}]}], "lowest_neutral_shapes_of_the_search": [{"method": "r²SCAN+rVV10, roughly, in the small cell", "above_the_lowest_eV": 0.0, "net_spin_μB": 0, "structure": "One O lies 0.66 Å inwards and 0.41 Å sideways from a site of Se, with 3 Sn at 2.12 and 2.19 (×2) Å. Around a taken site of Se, Sn–Sn has closed from 4.17 to 3.40 Å, Sn–Sn has closed from 4.23 to 3.71 Å and Sn–Sn has closed from 4.23 to 3.72 Å."}, {"method": "r²SCAN+rVV10, roughly, in the small cell", "above_the_lowest_eV": 0.24, "net_spin_μB": 0, "structure": "One O lies 0.68 Å inwards and 0.72 Å sideways from a site of Se, with 3 Sn at 2.08 (×2) and 2.44 Å. From it, that site's other neighbours are 1 Sn at 3.98 Å. Around a taken site of Se, Sn–Sn has closed from 4.23 to 3.60 Å. Of the host's atoms, these have drawn together: Se–Sn from 3.36 to 2.84 Å."}, {"method": "r²SCAN+rVV10, roughly, in the small cell", "above_the_lowest_eV": 0.25, "net_spin_μB": 0, "structure": "One O lies 0.68 Å inwards and 0.29 Å sideways from a site of Se, with 2 Sn at 2.03 Å. From it, that site's other neighbours are 1 Sn at 3.39 Å. Around a taken site of Se, Sn–Sn has closed from 4.23 to 3.58 Å. Of the host's atoms, these have drawn together: Se–Sn from 3.36 to 2.91 Å."}], "run_times": ["r²SCAN+rVV10 single point in our DFT code (48 atoms): 23 s on 4 vCPUs (AMD EPYC).", "r²SCAN+rVV10 rough relaxations of the search, up to eight in turn, in our DFT code, 18 runs (48 atoms): 67 to 2,208 s each on 4 vCPUs (AMD EPYC, Intel Xeon).", "relaxations with a learned potential, and not DFT (48 atoms): 3 s on one shared H100.", "relaxations with the learned potential PET-MAD, and not DFT (48 atoms): 94 s on 16 vCPUs (AMD EPYC).", "r²SCAN+rVV10 single point in our DFT code, 6 runs (100 atoms): 50 to 303 s each on 16 vCPUs (AMD EPYC, Intel Xeon).", "r²SCAN+rVV10 relaxation in our DFT code, 17 runs (100 atoms): 102 to 1,821 s each on 16 vCPUs (AMD EPYC, Intel Xeon).", "HSE06 single point in our DFT code (100 atoms): 19 s on one H200.", "HSE06 relaxation in our DFT code, 11 runs (100 atoms): 375 to 1,642 s each on 16 vCPUs (AMD EPYC, Intel Xeon).", "HSE06 relaxation in our DFT code, 6 runs (100 atoms): 17 to 28 s each on one H200.", "HSE06 search for a lower electronic state in our DFT code, 5 runs (100 atoms): 856 to 2,236 s each on 32 vCPUs (AMD EPYC, Intel Xeon).", "r²SCAN+rVV10 search for a lower electronic state in our DFT code, 5 runs (100 atoms): 172 to 744 s each on 16 vCPUs (AMD EPYC, Intel Xeon).", "screened hybrid single point in our DFT code (100 atoms): 42 s on one H200.", "screened hybrid single point with a search for a lower electronic state in our DFT code, 2 runs (100 atoms): 1,009 to 3,196 s each on 32 vCPUs (AMD EPYC).", "rev-vdW-DF2 single point in our DFT code (100 atoms): 72 s on 16 vCPUs (Intel Xeon).", "rev-vdW-DF2 relaxation with a search for a lower electronic state in our DFT code, 5 runs (100 atoms): 165 to 451 s each on 16 vCPUs (AMD EPYC, Intel Xeon).", "r²SCAN+rVV10 spin–orbit single point in our DFT code (100 atoms): 14 s on one H200.", "r²SCAN+rVV10 spin–orbit single point with a search for a lower electronic state in our DFT code, 2 runs (100 atoms): 121 to 139 s each on 32 vCPUs (AMD EPYC).", "r²SCAN+rVV10 single point in our DFT code (196 atoms): 14 s on one H200.", "r²SCAN+rVV10 relaxation in our DFT code, 2 runs (196 atoms): 282 to 367 s each on 32 vCPUs (AMD EPYC, Intel Xeon).", "screened hybrid single point with a search for a lower electronic state in our DFT code (100 atoms): 141 s on one H100.", "HSE06 search for a lower electronic state in our DFT code, 2 runs (100 atoms): 44 to 52 s each on one H200.", "screened hybrid single point with a search for a lower electronic state in our DFT code, 2 runs (100 atoms): 59 to 135 s each on one H200.", "r²SCAN+rVV10 spin–orbit single point with a search for a lower electronic state in our DFT code, 2 runs (100 atoms): 15 to 37 s each on one H200.", "r²SCAN+rVV10 relaxation in our DFT code, 2 runs (196 atoms): 23 to 37 s each on one H200."]}